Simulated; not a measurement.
{"formula": "Sr5Cr3O12F", "space_group": "P2_1", "property": "dielectric response", "method": {"name": "r²SCAN+U (U = 1 eV on Cr) finite displacements for the vibrations and the Born charges, by forces and Berry phases, and HSE06 perturbation theory for the electronic permittivity, at 0 K, in its magnetic order", "program": "dft", "known_error": "In our tests of this method on magnetic insulators in which HSE06 gave a value, most of them with a U, the electronic permittivity was typically 5% from the measured one (12 crystals, whose mean errors reached 10%), and the static one typically 7% (15, many measured at room temperature, whose mean errors reached 21%)."}, "notes": ["Perturbation theory here doesn't take r²SCAN with spin, so the electronic permittivity is HSE06's, on the same structure.", "The indices and the reflectance, at normal incidence, hold well below the gap and above the vibrations, and the polarisability is by Clausius and Mossotti's relation. A single permittivity is a mean over directions, and the single index and the reflectance follow from the mean electronic permittivity. The principal indices are listed lowest first, and the birefringence is their spread.", "Tensors have x along a and y in the plane of a and b, and a Born tensor is that of the atom at its site's listed position, with a row for each direction of the field. An element's sites are numbered in the structure's order.", "The listed frequencies are harmonic, at Γ and transverse, with each degenerate set given once. Stability away from Γ wasn't calculated.", "The remaining notes are on the crystal's structure and ground state.", "r²SCAN+U can choose the wrong magnetic order, or give one to a crystal that really has none.", "With a U, an order of the d orbitals can distort a crystal far more than it really does."], "caution": "Some of these results are doubtful; see the notes after them.", "values": {"static_permittivity": null, "electronic_permittivity": 3.22, "ionic_permittivity": null, "refractive_index": 1.8, "principal_refractive_indices": [1.781, 1.803, 1.803], "birefringence": 0.022, "reflectance_below_the_gap": 0.081, "electronic_polarisability_Å3_per_formula_unit": 32.4, "static_permittivity_tensor": null, "electronic_permittivity_tensor": [[3.25, 0, 0], [0, 3.17, 0], [0, 0, 3.25]], "born_charges_e": [{"site": "Sr1", "mean": 2.66, "tensor": [[2.74, -0.05, 0.11], [0.02, 2.57, -0.05], [0.33, 0.01, 2.67]]}, {"site": "Sr2", "mean": 2.66, "tensor": [[2.89, 0, -0.27], [-0.03, 2.58, -0.01], [-0.01, 0, 2.52]]}, {"site": "Sr3", "mean": 2.65, "tensor": [[2.49, 0.06, -0.23], [0, 2.58, 0.01], [0.03, 0.03, 2.9]]}, {"site": "Sr4", "mean": 2.58, "tensor": [[2.52, 0.02, 0.29], [-0.02, 2.72, -0.03], [-0.24, 0.01, 2.5]]}, {"site": "Sr5", "mean": 2.55, "tensor": [[2.47, 0.04, 0.23], [-0.02, 2.66, -0.02], [-0.27, -0.02, 2.53]]}, {"site": "Cr1", "mean": 3.35, "tensor": [[3.53, -0.58, 0.43], [-0.43, 2.92, 0.02], [0.42, -0.05, 3.61]]}, {"site": "Cr2", "mean": 3.37, "tensor": [[3.97, -0.34, -0.17], [-0.23, 2.96, 0.4], [-0.17, 0.49, 3.17]]}, {"site": "Cr3", "mean": 3.36, "tensor": [[3.2, 0.27, -0.26], [0.24, 2.95, 0.35], [-0.26, 0.48, 3.93]]}, {"site": "O1", "mean": -1.75, "tensor": [[-1.01, -0.01, -0.15], [-0.03, -2.42, 0.84], [-0.16, 0.81, -1.82]]}, {"site": "O2", "mean": -1.77, "tensor": [[-1.12, 0.38, -0.07], [0.18, -2.37, -0.78], [-0.18, -0.77, -1.8]]}, {"site": "O3", "mean": -1.7, "tensor": [[-2.36, 0.03, 0.6], [0.22, -1.01, -0.03], [0.74, 0.05, -1.72]]}, {"site": "O4", "mean": -2.06, "tensor": [[-2.84, -0.16, -1.19], [-0.06, -1.25, 0.03], [-1.15, 0, -2.09]]}, {"site": "O5", "mean": -1.75, "tensor": [[-1.76, 0.69, -0.29], [0.72, -2.42, 0.46], [-0.26, 0.4, -1.06]]}, {"site": "O6", "mean": -1.76, "tensor": [[-1.74, -0.52, -0.16], [-0.58, -2.4, -0.54], [-0.22, -0.62, -1.15]]}, {"site": "O7", "mean": -2.05, "tensor": [[-1.26, -0.07, 0.25], [-0.06, -1.27, -0.07], [0.27, -0.16, -3.62]]}, {"site": "O8", "mean": -1.74, "tensor": [[-1.48, 0.68, 0.44], [0.72, -2.37, -0.37], [0.43, -0.39, -1.37]]}, {"site": "O9", "mean": -1.78, "tensor": [[-1.5, -0.86, 0.39], [-0.8, -2.44, 0.24], [0.33, 0.14, -1.4]]}, {"site": "O10", "mean": -1.7, "tensor": [[-2.46, -0.01, -0.67], [0.12, -1.0, 0.15], [-0.59, 0.07, -1.64]]}, {"site": "O11", "mean": -1.73, "tensor": [[-1.3, 0.06, -0.1], [0.1, -1.02, -0.22], [0.01, -0.08, -2.87]]}, {"site": "O12", "mean": -2.05, "tensor": [[-3.28, 0.1, 0.88], [0.04, -1.26, -0.09], [0.84, -0.18, -1.6]]}, {"site": "F", "mean": -1.37, "tensor": [[-1.71, 0.01, -0.08], [0, -0.7, 0.01], [0.09, 0.01, -1.7]]}], "infrared_active_frequencies_cm-1": [24, 32, 59, 61, 65, 71, 72, 73, 80, 83, 87, 87, 88, 89, 98, 100, 103, 111, 113, 116, 119, 123, 128, 130, 132, 134, 137, 138, 140, 141, 147, 149, 150, 153, 154, 158, 159, 161, 165, 170, 170, 175, 176, 178, 180, 180, 182, 183, 184, 190, 190, 193, 194, 199, 200, 202, 205, 216, 218, 233, 234, 234, 242, 243, 243, 266, 271, 271, 273, 276, 277, 285, 285, 286, 295, 338, 339, 341, 342, 343, 349, 353, 358, 358, 359, 361, 368, 369, 370, 371, 375, 384, 387, 401, 401, 409, 409, 410, 410, 767, 771, 772, 772, 776, 782, 785, 790, 808, 813, 818, 826, 838, 838, 839, 840, 843, 852, 854, 863, 867, 870, 875, 903], "permittivity_that_each_adds": null, "other_optical_frequencies_cm-1": [], "highest_polar_longitudinal_frequency_cm-1": 909}, "structure": {"cell": {"a": 9.952, "b": 7.437, "c": 9.953, "beta": 119.99}, "sites": [["Sr", "2a", 0.0095, 0, 0.2598], ["Sr", "2a", 0.2407, 0.9968, 0.75], ["Sr", "2a", 0.2496, 0.4976, 0.5096], ["Sr", "2a", 0.3331, 0.749, 0.1686], ["Sr", "2a", 0.3337, 0.249, 0.1654], ["Cr", "2a", 0.0304, 0.5003, 0.1309], ["Cr", "2a", 0.3689, 0.4964, 0.8992], ["Cr", "2a", 0.3996, 0.9969, 0.5305], ["O", "2a", 0.0891, 0.3171, 0.2475], ["O", "2a", 0.0942, 0.6829, 0.2478], ["O", "2a", 0.1282, 0.5014, 0.0312], ["O", "2a", 0.1662, 0.9958, 0.9793], ["O", "2a", 0.2507, 0.6781, 0.8367], ["O", "2a", 0.2535, 0.3128, 0.8497], ["O", "2a", 0.3131, 0.0011, 0.3339], ["O", "2a", 0.34, 0.1792, 0.5887], ["O", "2a", 0.3483, 0.8134, 0.5947], ["O", "2a", 0.403, 0.4975, 0.3722], ["O", "2a", 0.4685, 0.5004, 0.0966], ["O", "2a", 0.4796, 0.4977, 0.8133], ["F", "2a", 0.0004, 0.9926, 0.5002]], "relaxed_in": "r²SCAN+U (U = 1 eV on Cr)", "starting_structure": "a calculated one from the Materials Project"}, "ground_state": {"method": "r²SCAN+U", "program": "dft", "energy_above_hull_meV_per_atom": 0, "magnetic_order": "ferromagnetic", "kind_of_order_is_decided_in_this_method": false}, "notes_on_the_results": {"notes": ["The static permittivity is too unsure to count as a result. A polar vibration, at 24 cm⁻¹, is too near zero to tell whether the crystal would distort, since for such a vibration a real frequency under 60 cm⁻¹ can't be told from an imaginary one. As calculated, the static permittivity would be 8.99 along b, and from 12.1 to 15.0 in the plane of a and c, with a mean of 12.0. The polar vibrations' mean frequency, weighted by what each adds and taken over inverse squares, is only roughly 56 cm⁻¹.", "The lowest optical vibration's kinetic energy is 46% Sr and 45% O, and the highest one's 67% O and 33% Cr.", "Where the gap without exact exchange is narrow or closed, as it is here, HSE06's electronic permittivity can be far off.", "For comparison, the crystal was relaxed again and calculated wholly in PBEsol, with a U of 2.8 eV on Cr. Its volume there is 1.9% smaller, and its space group is P6_3/m. Its gap on the k-mesh is then 0.42 eV. That gives a mean electronic permittivity of 3.92 and a static one of 12.5, with the lowest vibration at 14i cm⁻¹. That relaxation, and any run in PBEsol with phonons or Berry phases, count in this record's times, but not in its values.", "The remaining notes are on the crystal's structure and ground state.", "The crystal's structure is within 0.1 Å of space group P6_3.", "The crystal's relaxation began in space group P6_3/m with 42 atoms in the primitive cell, and didn't keep that symmetry.", "The magnetic order is undecided, since the lowest states are too close to rank with confidence.", "The gap depends on the order: in r²SCAN+U and on the same k-points, another state, with opposed spins and no net moment, has a gap that is 0.07 eV wider.", "In our tests on oxides of tetravalent or pentavalent Cr, so narrow a gap in r²SCAN with a U was typically a quarter of HSE06's. So it may be several times too narrow, though the only one that we could set against measurement was too wide."]}, "run_times": {"this_property": ["r²SCAN+U finite-difference Γ-point phonons with their ground state (42 atoms, 72 k-points, spin-polarised): 3.7 h on 16 vCPUs (AMD EPYC).", "r²SCAN+U single point with Berry-phase polarisation, 127 runs (42 atoms, 80 k-points, spin-polarised): 8.8 to 16 min each on 16 vCPUs (AMD EPYC), summing to 25 h.", "HSE06 single point (42 atoms, 16 k-points, spin-polarised): 95 min on 16 vCPUs (AMD EPYC).", "HSE06 DFPT permittivity and Born charges with their ground state (42 atoms, 16 k-points, spin-polarised): 5.0 h on 32 vCPUs (AMD EPYC).", "PBEsol+U single point, 3 runs (42 atoms, spin-polarised): from 26 s (16 k-points) to 2.0 min (96 k-points) on 16 vCPUs (AMD EPYC), summing to 3.0 min.", "PBEsol+U search for the lowest filling of the orbitals (42 atoms, 6 k-points, spin-polarised, light settings): 6.5 min on 16 vCPUs (AMD EPYC).", "PBEsol+U relaxation, 2 runs (42 atoms, spin-polarised): 1.8 min (72 k-points, 2 steps) and 2.7 min (36 k-points, 9 steps) on 16 vCPUs (AMD EPYC).", "PBEsol+U single point with band energies, 2 runs (42 atoms, 72 k-points, spin-polarised): 2.3 min (bands at 27 k-points) and 3.0 min (bands at 65 k-points) on 16 vCPUs (AMD EPYC).", "PBEsol+U DFPT Γ-point phonons, permittivity and Born charges with their ground state (42 atoms, 72 k-points, further k-points of its own for the field's response, spin-polarised): 1.9 h on 16 vCPUs (AMD EPYC).", "Together these used 680 vCPU-hours."]}}